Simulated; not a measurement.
{"material": "amorphous SiO₂/largely crystalline HfO₂ with an oxide layer of 75% Mo and 25% Ba", "family": "dipole layers between amorphous silica and largely crystalline hafnia", "design": {"dopant": "Mo", "codopant": "Ba", "share": 25}, "added_cations_1e14_per_cm2": {"Ba": 1.81, "Mo": 5.44}, "method": "Learned potentials made this structure. NEP89 quenched the two films, and PET-MAD relaxed them, and then, with every mass set to 25 u, melted the middle of the stack at 5000 K, held it at 3200 K for 4.5 ps, cooled it to 1400 K in 9 ps and then to 100 K, and relaxed it. r²SCAN at 500 eV (PAW, Γ point, dipole correction) then relaxed it for up to 12 steps, towards 0.12 eV/Å. Atoms tagged 0 stayed where the potentials put them, and those tagged 2 moved as one body. The undoped stacks' and crystalline oxides' values were calculated beforehand in the DFT code, with the same PAW files. A threshold shift is the vacuum step of a blank, which is the same stack with a layer of HfO₂, less this stack's.", "check_against_measurements": "This method missed its check: for six elements, differences between mean shifts were 0.32 V off, where 0.25 was allowed and predicting no change gives 0.44. That supports a large change's direction, and not its size. The other quantities are unchecked. No measured shift was compared for Ba. No measured shift was compared for Mo.", "limits": "There is no silicon channel, gate metal or fixed charge, and the layer was put at the interface by hand. The potentials have no explicit long-range electrostatics. PET-MAD's energies favour large dipoles more than r²SCAN's do, so it probably exaggerates differences between layers. The slab's free faces can set its gap. The melt's height is fixed by an assumed volume for each oxide, which the added thickness mostly repeats.", "note": "This is one small glass. Its step scatters from glass to glass by 0.6 to 1.2 V, depending on the layer, so only the mean of many is a prediction. A state's shares are as the DFT code divides it among the atoms, and another division would give other shares.", "zero_of_the_shifts": "The blank only adds HfO₂ to HfO₂, which should shift nothing, yet its vacuum step lies 0.26 ± 0.05 V from that of the stack with no layer, for an unknown cause. So the zero of these shifts is unsure by about that much, and those from the blank were mostly more negative than the measured ones.", "threshold_shift_of_all_cells_V": {"mean": -0.727, "standard_error": 0.089, "cells": 125, "mean_from_the_stack_with_no_layer": -0.458}, "r2SCAN": {"vacuum_step_hafnia_less_silica_eV": 0.018, "slab_gap_eV": 1.953, "highest_filled_state_shares": {"O": 0.95, "Si": 0.0, "Hf": 0.05, "Ba": 0.0, "Mo": 0.0}, "lowest_empty_state_shares": {"O": 0.39, "Si": 0.0, "Hf": 0.0, "Ba": 0.0, "Mo": 0.6}, "threshold_shift_V": -1.635, "largest_force_left_eV_per_angstrom": 0.232, "dopants": {"Ba": {"effective_coordination_number": 7.35, "oxygen_bond_angstrom": 2.781, "share_of_its_oxygens_on_Si": 0.0, "share_of_its_oxygens_on_Hf": 0.5}, "Mo": {"effective_coordination_number": 3.81, "oxygen_bond_angstrom": 1.773, "share_of_its_oxygens_on_Si": 0.26, "share_of_its_oxygens_on_Hf": 0.13}}, "Si_O_Si_bridges": 45, "oxygens_on_one_Si": 6, "O_O_bonds": 0}, "structure_from_the_learned_potentials": {"cell_angstrom": [10.5, 10.5, 30.0], "elements": "O O O O Si O Si O O O O O Si O O Si Si Si O Si Si O O O Si O Si O O Si O O O Si O O O O O Si Si O O Si O O O O O Si Si O O O O O O Si Si O Si O O O Si Si O O Si O O Si O O Hf Hf O O O O O O O O O Hf Hf O Hf O Hf Hf Hf Hf O O Hf O Hf O O O O O O O O Hf Hf O Hf Hf Hf O O O Hf O O O O O O Hf O Hf O O O O O O Hf Hf O O O Hf O O O O Hf Hf O O O O Ba O O Mo Ba O O O O O O O O Mo Mo O Mo O Mo O O O Mo O", "tags": "1011000011011110101110010000111011011111000100010111010000001110010100101121121211222112121112222122121112122222112222212112111112122121111222121111111111111111111111111111", "positions_angstrom": [[5.772, 7.194, 9.661], [8.443, 6.073, 7.565], [3.756, 3.997, 11.997], [9.802, 3.947, 14.258], [9.724, 2.888, 8.046], [2.887, 0.908, 7.75], [4.263, 3.494, 6.718], [10.034, 6.24, 5.555], [1.002, 9.063, 9.755], [9.624, 1.953, 9.435], [4.219, 4.968, 6.052], [9.531, 6.58, 9.997], [3.122, 1.972, 9.049], [3.548, 5.976, 10.363], [3.712, 8.984, 14.35], [7.697, 0.242, 5.576], [0.306, 1.917, 10.604], [8.454, 5.959, 5.932], [7.825, 7.088, 19.237], [2.819, 7.984, 13.409], [4.209, 5.601, 11.79], [3.634, 6.554, 7.913], [2.22, 6.694, 5.749], [4.097, 1.631, 10.312], [1.938, 1.7, 6.664], [7.77, 4.581, 5.341], [6.352, 8.117, 5.835], [4.83, 7.526, 5.691], [7.588, 4.819, 9.777], [5.536, 8.749, 10.193], [6.095, 3.035, 11.093], [3.028, 2.708, 5.962], [8.916, 8.907, 8.81], [8.873, 5.481, 9.006], [8.655, 2.882, 6.859], [4.37, 1.882, 12.962], [5.836, 5.492, 11.792], [3.764, 6.787, 12.784], [1.73, 2.258, 9.869], [4.615, 2.573, 11.526], [7.491, 9.409, 8.219], [9.236, 10.458, 5.132], [0.541, 7.594, 7.65], [0.878, 9.386, 11.348], [6.641, 9.567, 5.103], [3.904, 3.24, 8.311], [10.012, 4.357, 8.681], [6.538, 9.795, 9.488], [6.643, 8.289, 7.418], [4.152, 7.057, 9.33], [6.936, 4.421, 11.215], [0.457, 0.466, 11.376], [7.672, 0.173, 7.21], [10.232, 8.366, 11.875], [0.144, 10.117, 7.417], [0.609, 8.67, 5.248], [5.844, 3.1, 6.547], [0.024, 8.908, 8.498], [0.727, 7.261, 6.049], [7.322, 1.73, 5.024], [9.592, 6.923, 11.585], [10.478, 3.028, 11.766], [3.947, 8.669, 9.722], [1.306, 0.767, 5.492], [0.179, 10.134, 5.787], [9.7, 4.158, 12.656], [0.671, 2.4, 7.465], [8.062, 7.105, 12.126], [3.73, 6.478, 6.316], [7.495, 7.1, 5.289], [5.703, 8.871, 11.803], [7.357, 3.101, 5.93], [7.53, 1.86, 21.137], [2.311, 1.842, 21.128], [7.413, 7.101, 24.548], [1.17, 3.578, 20.823], [5.145, 6.941, 19.229], [8.56, 1.851, 24.976], [9.061, 8.715, 17.451], [8.887, 3.602, 23.163], [5.025, 1.858, 21.331], [10.264, 8.931, 21.265], [3.31, 5.347, 24.974], [0.913, 3.598, 22.97], [0.874, 8.85, 24.929], [1.158, 0.117, 20.805], [8.967, 1.876, 19.7], [8.562, 8.849, 24.976], [6.448, 3.622, 20.825], [6.161, 3.603, 22.964], [3.749, 8.862, 19.548], [3.81, 1.85, 19.738], [1.204, 7.098, 20.83], [7.413, 3.601, 24.55], [3.316, 8.854, 24.973], [6.12, 8.852, 24.918], [4.752, 8.853, 23.443], [10.28, 5.3, 21.276], [10.004, 8.852, 23.454], [3.315, 1.852, 24.972], [10.311, 7.104, 19.424], [3.632, 3.601, 23.155], [7.565, 5.363, 21.049], [2.284, 8.893, 20.996], [2.576, 0.188, 19.204], [3.636, 7.102, 23.163], [2.588, 3.52, 19.219], [4.752, 1.853, 23.443], [7.416, 0.1, 24.55], [0.871, 1.853, 24.931], [10.004, 1.852, 23.455], [2.166, 3.6, 24.553], [6.442, 0.081, 20.821], [10.36, 0.23, 19.246], [8.885, 7.104, 23.158], [6.115, 5.352, 24.92], [2.166, 7.101, 24.554], [6.162, 7.1, 22.962], [0.914, 7.104, 22.969], [4.997, 5.35, 21.291], [3.635, 0.104, 23.156], [2.306, 5.297, 21.078], [5.052, 0.139, 19.367], [2.17, 0.101, 24.555], [7.769, 9.739, 13.511], [6.424, 7.077, 20.804], [10.342, 3.524, 19.316], [10.247, 1.844, 21.312], [5.057, 3.589, 19.356], [0.868, 5.356, 24.922], [1.774, 7.227, 14.384], [8.558, 5.354, 24.973], [4.749, 5.351, 23.445], [3.753, 5.309, 19.656], [6.12, 1.854, 24.917], [4.996, 8.789, 21.219], [7.852, 3.592, 19.303], [9.063, 5.341, 19.583], [7.534, 8.823, 21.037], [8.888, 0.101, 23.164], [0.914, 0.1, 22.974], [6.163, 0.1, 22.964], [9.018, 8.864, 19.594], [10.0, 5.354, 23.449], [2.524, 4.763, 14.203], [9.198, 7.688, 14.867], [10.285, 5.654, 12.312], [3.611, 0.732, 16.387], [6.63, 6.817, 16.919], [0.931, 7.097, 16.724], [6.264, 7.552, 14.387], [1.947, 5.778, 15.759], [1.185, 1.586, 17.082], [3.914, 8.643, 17.392], [3.373, 5.738, 16.705], [7.398, 4.36, 15.586], [5.994, 9.812, 16.001], [1.97, 2.079, 14.529], [8.126, 4.167, 12.262], [2.651, 7.06, 19.347], [0.506, 9.816, 15.704], [10.193, 8.34, 16.125], [7.005, 8.323, 13.044], [9.076, 5.373, 17.344], [9.033, 4.113, 16.036], [2.17, 8.943, 12.238], [4.294, 9.693, 16.003], [7.872, 0.137, 19.328], [9.168, 2.565, 16.814], [4.288, 3.185, 15.486], [3.315, 3.059, 14.121], [0.904, 4.472, 16.303]]}, "structure_after_r2SCAN": {"cell_angstrom": [10.5, 10.5, 30.0], "elements": "O O O O Si O Si O O O O O Si O O Si Si Si O Si Si O O O Si O Si O O Si O O O Si O O O O O Si Si O O Si O O O O O Si Si O O O O O O Si Si O Si O O O Si Si O O Si O O Si O O Hf Hf O O O O O O O O O Hf Hf O Hf O Hf Hf Hf Hf O O Hf O Hf O O O O O O O O Hf Hf O Hf Hf Hf O O O Hf O O O O O O Hf O Hf O O O O O O Hf Hf O O O Hf O O O O Hf Hf O O O O Ba O O Mo Ba O O O O O O O O Mo Mo O Mo O Mo O O O Mo O", "tags": "1011000011011110101110010000111011011111000100010111010000001110010100101121121211222112121112222122121112122222112222212112111112122121111222121111111111111111111111111111", "positions_angstrom": [[5.814, 7.114, 9.634], [8.443, 6.073, 7.565], [3.778, 3.856, 11.913], [9.717, 3.817, 14.099], [9.724, 2.888, 8.046], [2.887, 0.908, 7.75], [4.263, 3.494, 6.718], [10.034, 6.24, 5.555], [1.004, 9.036, 9.747], [9.639, 1.917, 9.408], [4.219, 4.968, 6.052], [9.554, 6.574, 9.943], [3.142, 1.949, 9.034], [3.567, 5.888, 10.319], [3.588, 8.898, 14.28], [7.697, 0.242, 5.576], [0.332, 1.86, 10.563], [8.454, 5.959, 5.932], [7.317, 6.444, 18.773], [2.754, 7.814, 13.384], [4.197, 5.48, 11.746], [3.634, 6.554, 7.913], [2.22, 6.694, 5.749], [4.128, 1.531, 10.249], [1.938, 1.7, 6.664], [7.77, 4.581, 5.341], [6.352, 8.117, 5.835], [4.83, 7.526, 5.691], [7.563, 4.798, 9.688], [5.62, 8.647, 10.26], [6.124, 2.958, 10.953], [3.028, 2.708, 5.962], [8.919, 8.908, 8.798], [8.872, 5.476, 8.988], [8.655, 2.882, 6.859], [4.489, 1.75, 12.873], [5.819, 5.375, 11.757], [3.749, 6.643, 12.763], [1.759, 2.221, 9.856], [4.677, 2.474, 11.445], [7.491, 9.409, 8.219], [9.236, 10.458, 5.132], [0.541, 7.594, 7.65], [0.847, 9.322, 11.342], [6.641, 9.567, 5.103], [3.904, 3.24, 8.311], [10.012, 4.357, 8.681], [6.554, 9.739, 9.509], [6.643, 8.289, 7.418], [4.188, 7.014, 9.34], [6.925, 4.364, 11.115], [0.479, 0.421, 11.359], [7.672, 0.173, 7.21], [10.135, 8.359, 11.826], [0.144, 10.117, 7.417], [0.609, 8.67, 5.248], [5.844, 3.1, 6.547], [0.024, 8.908, 8.498], [0.727, 7.261, 6.049], [7.322, 1.73, 5.024], [9.521, 6.897, 11.535], [10.534, 2.998, 11.688], [4.011, 8.598, 9.819], [1.306, 0.767, 5.492], [0.179, 10.134, 5.787], [9.696, 4.114, 12.508], [0.671, 2.4, 7.465], [7.967, 7.015, 11.947], [3.73, 6.478, 6.316], [7.495, 7.1, 5.289], [5.87, 8.723, 11.849], [7.357, 3.101, 5.93], [7.055, 1.222, 20.701], [1.849, 1.197, 20.623], [6.938, 6.449, 24.097], [0.7, 2.922, 20.367], [4.637, 6.309, 18.846], [8.086, 1.199, 24.525], [8.633, 8.163, 16.995], [8.412, 2.95, 22.712], [4.547, 1.225, 20.842], [9.787, 8.285, 20.805], [2.836, 4.695, 24.522], [0.438, 2.946, 22.519], [0.399, 8.198, 24.478], [0.692, -0.535, 20.365], [8.48, 1.222, 19.29], [8.087, 8.197, 24.525], [5.945, 2.977, 20.374], [5.687, 2.951, 22.512], [3.272, 8.204, 19.172], [3.352, 1.186, 19.218], [0.716, 6.458, 20.388], [6.938, 2.949, 24.098], [2.842, 8.202, 24.521], [5.646, 8.2, 24.466], [4.278, 8.201, 22.992], [9.807, 4.639, 20.82], [9.53, 8.199, 23.003], [2.841, 1.199, 24.521], [9.807, 6.456, 18.984], [3.157, 2.949, 22.704], [7.09, 4.718, 20.613], [1.809, 8.234, 20.618], [2.099, -0.527, 18.796], [3.162, 6.45, 22.712], [2.094, 2.873, 18.733], [4.277, 1.201, 22.992], [6.941, -0.552, 24.098], [0.397, 1.2, 24.48], [9.529, 1.2, 23.004], [1.691, 2.948, 24.102], [5.968, -0.559, 20.39], [9.887, -0.386, 18.802], [8.41, 6.452, 22.707], [5.641, 4.7, 24.469], [1.691, 6.449, 24.103], [5.688, 6.448, 22.51], [0.44, 6.452, 22.518], [4.522, 4.688, 20.834], [3.161, -0.548, 22.705], [1.822, 4.649, 20.605], [4.598, -0.524, 18.935], [1.696, -0.552, 24.104], [7.722, 9.664, 13.679], [5.947, 6.431, 20.387], [9.863, 2.863, 18.846], [9.784, 1.205, 20.866], [4.576, 2.966, 18.876], [0.393, 4.703, 24.47], [1.731, 6.982, 14.312], [8.084, 4.702, 24.522], [4.275, 4.698, 22.994], [3.254, 4.665, 19.194], [5.645, 1.202, 24.465], [4.535, 8.15, 20.797], [7.364, 2.951, 18.85], [8.572, 4.696, 19.176], [7.067, 8.169, 20.609], [8.414, -0.551, 22.712], [0.44, -0.552, 22.523], [5.689, -0.552, 22.512], [8.526, 8.214, 19.175], [9.525, 4.702, 22.998], [2.458, 4.484, 14.072], [8.84, 7.355, 14.326], [10.254, 5.626, 12.245], [3.304, 0.479, 16.578], [5.926, 5.987, 16.613], [0.433, 6.595, 16.363], [6.13, 7.459, 14.419], [1.741, 5.38, 15.609], [0.732, 1.165, 16.786], [3.771, 8.147, 17.031], [3.117, 5.293, 16.657], [6.968, 3.817, 14.975], [5.785, 9.856, 15.963], [2.012, 1.751, 14.35], [8.139, 4.077, 12.11], [2.141, 6.452, 18.902], [0.13, 9.376, 15.436], [9.801, 7.89, 15.72], [7.111, 8.175, 13.198], [8.58, 4.779, 16.915], [8.554, 3.599, 15.584], [2.099, 8.769, 12.208], [4.127, 9.546, 15.974], [7.395, -0.516, 18.9], [8.726, 2.004, 16.225], [4.221, 2.92, 15.428], [3.317, 2.802, 14.017], [0.8, 4.035, 16.125]]}, "run_times": ["melt and quench of 2 cells with the learned potential PET-MAD, 64 runs (172 atoms): 2,215 to 5,011 s each on 4 vCPUs (AMD EPYC, Intel Xeon).", "r²SCAN relaxation, 128 runs (172 atoms): 112 to 2,247 s each on 16 vCPUs (AMD EPYC, Intel Xeon).", "HSE06 single point, 4 runs (172 atoms): 556 to 752 s each on 16 vCPUs (AMD EPYC, Intel Xeon)."]}